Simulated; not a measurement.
{"formula": "Bi3Te2S", "space_group": "P-3m1", "property": "dilute substitutional solute", "of": {"solute": "Al"}, "method": {"name": "r²SCAN+rVV10 supercell, relaxed in a fixed cell and corrected for its strain", "program": "dft", "known_error": "In pure non-magnetic metals, plain r²SCAN missed 22 measured heats of solution by 0.13 eV on average and up to 0.5, 32 changes of volume by 0.6 Å³ and up to 3.8, with transition metals' the worst, and 18 bindings with a vacancy by 0.07 eV and up to 0.2, and all three heats at saturation were 0.3 to 0.7 eV too high; no compound was checked."}, "notes": ["One atom of Al took the place of one of Bi or S or Te in a supercell of 84 atoms that repeats every 11.4 Å, and the atoms were relaxed in the fixed cell. Each of six unlike sites was calculated.", "An element's sites are numbered in the order in which the structure lists them.", "The values leave out spin–orbit coupling.", "The remaining notes are on the crystal's structure and ground state.", "The ground state's two gaps alone don't show whether spin–orbit coupling has inverted the bands."], "caution": "Some of these results are doubtful; see the notes after them.", "structure": {"cell": {"a": 4.317, "c": 24.045}, "sites": [["Bi", "2c", 0, 0, 0.1038], ["Bi", "2d", "1/3", "2/3", 0.2764], ["Bi", "2d", "1/3", "2/3", 0.5354], ["Te", "2c", 0, 0, 0.3502], ["Te", "2d", "1/3", "2/3", 0.8092], ["S", "2d", "1/3", "2/3", 0.0529]], "relaxed_in": "r²SCAN+rVV10", "starting_structure": "a calculated one from the Materials Project"}, "values": {"replaces": "Bi", "site": ["Bi", "2c", 0, 0, 0.1038], "heat_of_solution_from_its_element_eV": -0.97, "chemical_potential_of_the_replaced_atom_for_that_heat_from_its_element_eV": 0.0, "heat_of_solution_at_saturation_eV": 1.12, "change_of_volume_Å3_per_solute_atom": 1.3}, "ground_state": {"method": "r²SCAN+rVV10", "program": "dft", "energy_above_hull_meV_per_atom": 53, "magnetic_order": "none"}, "notes_on_the_results": {"notes": ["Its heat of solution on Bi1 is −0.97 eV, counted from fcc Al (space group Fm-3m), so dissolving it gives off heat. By these energies the host lies above a mixture of other phases, and so can't grow in equilibrium. The conditions that those would set stand in for its growth, with a chemical potential, counted from the element at 0 K, of 0.00 eV for Bi. The heat would be −0.23 eV on Bi2, 0.31 eV on S, 0.95 eV on Bi3, 1.26 eV on Te1 and 1.95 eV on Te2. At saturation the heat on Bi1 is 1.12 eV, with chemical potentials, counted from the elements at 0 K, of −2.10 eV for Al and 0.00 eV for Bi, in equilibrium with solid Bi₂S₃ from the Materials Project, solid Bi₄Te₃ from the Materials Project, solid Bi₂Te₂S from the Materials Project and solid BiAl₂S₄ from the Materials Project. The higher the heat at saturation, the less dissolves. The host lies 53 meV per atom above its competing phases of other formulas, and is taken as level with them for the chemical potentials, which is a convention: setting them by the host and some of those phases could move a heat by many times that much.", "With the Al on Bi1, relaxing moves the nearest atoms: 3 S by 0.32 Å inwards; 3 Te by 0.02 Å outwards. The Al ends 0.81 Å off the site, and as nearest neighbours has 3 S at 2.22 Å. By the cell's stress and the host's bulk modulus, each atom of Al would swell the crystal by 1.3 Å³, or 4% of a mean atom's volume. This state has no moments, and no run started with one on the solute.", "On Bi2 the Al would change the volume by −8.9 Å³, and has 6 Te at 2.83 to 2.89 Å. On S it would change the volume by +2.3 Å³, ends 0.95 Å off the site, and has 3 S at 2.41 to 2.44 Å. On Bi3 it would change the volume by −5.5 Å³, and has 3 Bi at 2.74 Å.", "With the Al on Te1 or Te2, a check fails. It seems to shift the Fermi level of so small a supercell, which can make its energy far too high. That bears only on a much dearer site's figure.", "No site between the atoms was calculated. Each cell was relaxed again after the Al had been pushed 0.3 Å off its place, so that no symmetry could hold it. That relaxation gained 0.09 eV for the lone Al on Te2, but a later run or check failed there, so the results above leave that out. A lower form may still have been missed. Zero-point motion and the entropy of vibrations are left out.", "Only the neutral solute was calculated. The host's bands only touch or overlap slightly, so the real crystal may have a gap, and a charged solute may then cost less.", "The remaining notes are on the crystal's structure and ground state.", "Another structure of this formula, one built by analogy with a form of Bi₃Te₂Se, in space group P-3m1 too but with its atoms arranged differently, lies 48 meV per atom below the crystal.", "The ground state's bands, in r²SCAN+rVV10, touch or overlap only slightly, and that functional can close a real gap."]}, "run_times": {"this_property": ["Choice of a supercell: 1 s on 16 vCPUs (AMD EPYC).", "r²SCAN+rVV10 single point (12 atoms, 168 k-points): 24 s on 16 vCPUs (AMD EPYC).", "r²SCAN+rVV10 single point, 16 runs: from 18 s (12 atoms, 168 k-points) to 7.2 min (84 atoms, 24 k-points, spin-polarised) on 16 vCPUs (AMD EPYC), summing to 39 min.", "r²SCAN+rVV10 relaxation in a fixed cell, 20 runs (84 atoms, 4 k-points): from 59 s (6 steps) to 3.7 min (spin-polarised, 8 steps) on 16 vCPUs (AMD EPYC), summing to 36 min.", "Together these used 20 vCPU-hours.", "Its runs, timed or not, include those on the perfect crystal, but not any shared ones behind its elements' energies and its competing phases."]}}